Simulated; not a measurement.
{"formula": "KNa2O(OH)", "space_group": "I4mm", "property": "self-trapping of a carrier as a small polaron", "of": {"carrier": "electron"}, "method": {"name": "r²SCAN supercell at one k-point, searched from several distortions in PBEsol, with the carrier's self-interaction avoided by taking its energy from an orbital of the distorted, neutral cell and its forces from a run with a twentieth of it", "program": "VASP 6.6.1, with our DFT code for the permittivities", "known_error": "In 34 cases in oxides and halides, of which only three were free holes, it agreed with measurement on whether a carrier traps itself."}, "notes": ["A starting distortion around a single atom was calculated for K and Na, and for no other element.", "Only a few of the crystal's bonds and sites were distorted, so a trap elsewhere isn't ruled out.", "The remaining notes are on the crystal's structure and ground state.", "The gap in r²SCAN is typically 20 to 30% too narrow, by our tests."], "structure": {"cell": {"a": 3.901, "c": 10.448}, "sites": [["K", "2a", 0, 0, 0], ["Na", "4b", 0, 0.5, 0.2416], ["O", "2a", 0, 0, 0.364], ["O", "2a", 0, 0, 0.6302], ["H", "2a", 0, 0, 0.4601]], "relaxed_in": "r²SCAN", "starting_structure": "a calculated one, made by putting other elements into a structure from the Materials Project or the Crystallography Open Database and relaxing it with the learned potential PET-OMat"}, "values": {"trapping_energy_eV": 0.0}, "ground_state": {"method": "r²SCAN", "program": "our DFT code", "energy_above_hull_meV_per_atom": 41, "magnetic_order": "none"}, "notes_on_the_results": {"notes": ["The supercell has 54 atoms, and its images lie 9.8 Å apart. In that cell, at one mean-value k-point, away from Γ, VASP relaxed three starting distortions with PBEsol, in which none bound the electron, and then the likeliest of them with r²SCAN. In r²SCAN, at that k-point, the undistorted cell's lowest empty orbital is 51% on K, 26% on O and 22% on Na, counting only what lies within spheres about the atoms, which would miss much of it if it is s-like.", "No self-trapped electron was found. From the likeliest starting structure it spread too far to count as localised in both functionals, even when the forces that it exerts on the atoms were artificially increased. So the trapping energy is given as 0. A large polaron, wider than the cell, isn't ruled out."]}, "run_times": {"this_property": ["Our DFT code, r²SCAN single point (6 atoms, 128 k-points): 5 s on 4 vCPUs (Intel Xeon).", "Our DFT code, r²SCAN DFPT Γ-point phonons, permittivity and Born charges with their ground state (6 atoms, 128 k-points, further k-points of its own for the field's response): 17 s on 4 vCPUs (Intel Xeon)."]}}